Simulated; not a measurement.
{"formula": "Sm5Tb3N8", "space_group": "R-3m", "property": "refractive index and optical absorption", "method": {"name": "r²SCAN by independent particles, moved to HSE06's gap, without excitons, local fields, phonons or spin–orbit coupling", "program": "our DFT code", "known_error": "We have no test with 4f electrons held in the core, and in our tests on 54 other crystals with direct gaps over 1.2 eV, it missed the refractive index measured below the gap by 3% on average."}, "notes": ["The onsets share the error of HSE06's gap. In our tests on six semiconductors with 4f electrons in the core, HSE06's gap was narrower than the measured one, mostly an edge of absorption, by 0.35 eV on average and by up to 0.6.", "The remaining notes are on the crystal's structure and ground state.", "Sm and Tb are calculated as trivalent, with their 4f electrons held in the core, so those moments and levels are left out. Their PAW files are pslibrary's, regenerated with an added f projector that was set by agreement with VASP.", "Sm's empty 4f level may really lie below the conduction band, and narrow the gap."], "caution": "Some of these results are doubtful; see the notes after them.", "values": {"refractive_index_at_long_wavelengths": 3.44, "electronic_permittivity": 11.8, "refractive_index_at_589_nm": 2.78, "birefringence_at_long_wavelengths": 0.005, "birefringence_at_589_nm": 0.001, "abbe_number": null, "onset_of_direct_absorption_at_1_per_μm_eV": 0.84, "onset_above_band_gap_eV": 0.15, "onset_of_direct_absorption_at_10_per_μm_eV": 0.99, "direct_absorption_at_589_nm_per_μm": 23, "efficiency_of_an_ideal_solar_cell_0.5_μm_thick_by_direct_absorption_percent": 20.4}, "structure": {"cell": {"a": 7.08, "c": 17.346}, "sites": [["Sm", "3a", 0, 0, 0], ["Sm", "3b", 0, 0, 0.5], ["Sm", "9d", 0.5, 0, 0.5], ["Tb", "9e", 0.5, 0, 0], ["N", "6c", 0, 0, 0.2518], ["N", "18h", 0.1654, 0.8346, 0.5846]], "relaxed_in": "r²SCAN", "starting_structure": "a calculated one from the Alexandria database"}, "ground_state": {"method": "r²SCAN", "program": "our DFT code", "energy_above_hull_meV_per_atom": 6, "magnetic_order_without_4f_moments": "none"}, "notes_on_the_results": {"notes": ["Every transition is moved up by 0.47 eV, which makes the least direct gap 0.69 eV, as in HSE06. That is also its band gap.", "The transition across r²SCAN's least direct gap, at Γ, is weak: its Kane energy 2|p|²/m is 0.03 eV, as a mean over polarisations. Several states lie at each end, and the Kane energy is summed over those at one end. The first transition at that point whose mean Kane energy is 1 eV or more lies 0.20 eV higher.", "Up to 8 eV, the mean ε₂, smoothed by 0.1 eV, has a peak of 8.6 at 1.2 eV.", "Light of 589 nm lies above the direct gap, so the index there is the real part of a complex one, which we haven't tested and which can change fast with the wavelength. The mean index doesn't rise from 656 nm to 486, where it is 2.88 and 2.64, so it has no Abbe number.", "Sunlight (AM1.5G) offers 61.0 mA/cm² above the band gap of 0.69 eV, of which a film 500 nm thick on a mirror, with no reflection at its front, absorbs 54.3. With only the radiative loss of a perfect absorber with that gap, a film's efficiency would be 20.4%. That is as uncertain as the absorption near the edge.", "The shift exceeds the gap that it corrects, so the strength of the absorption near the edge is uncertain. The 4f electrons of Sm and Tb are held in the core, so every transition from or to them is missing, and the real crystal can absorb light below these onsets.", "The remaining notes are on the crystal's structure and ground state.", "In r²SCAN, a gap as narrow as this crystal's is often half the real one, or less."]}, "run_times": {"this_property": ["Our DFT code, HSE06 single point (16 atoms, 4×4×4 k-mesh): 2.0 min on 16 vCPUs (Intel Xeon).", "Our DFT code, HSE06 single point with band energies (16 atoms, 4×4×4 k-mesh, bands at 3 k-points): 5.6 min on 16 vCPUs (Intel Xeon).", "Our DFT code, r²SCAN single point with independent-particle optics (16 atoms, 5×5×5 k-mesh, 157 bands, k·p interpolation between the k-points): 2.5 min on 4 vCPUs (Intel Xeon).", "Our DFT code, r²SCAN single point with independent-particle optics (16 atoms, 5×5×5 k-mesh, 1 k-point for the optics, 60 empty bands): 31 s on 4 vCPUs (Intel Xeon).", "Together these used 2.2 vCPU-hours."]}}